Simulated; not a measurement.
{"material": "amorphous Si₅₁B₂₅Zr₂₄ oxynitride with 24% N", "family": "silicate glasses and oxynitrides", "design": {"base": "Si", "second": "B", "second_percent": 25, "third": "Zr", "third_percent": 24, "fourth": null, "fourth_percent": 0, "nitrogen": 24}, "nominal_atomic_percent": {"B": 9.35, "N": 15.03, "O": 47.58, "Si": 19.07, "Zr": 8.97}, "method": "One cell of this glass, which learned potentials quenched from the melt and DFT then relaxed. One cell's values scatter about the glass's. Springs kept the hot anions from pairing. So fast a quench leaves more disorder than a real glass has, and the composition may really crystallise or unmix. VASP then calculated the cells in r²SCAN+rVV10 at one k-point, without spin. A cell counts as relaxed if no force is over 0.15 eV/Å. A learned potential proposes how the ions follow a strain or a field, and directions in which it slides are pinned. That can leave one cell's modulus a fifth too high. The moduli are Voigt's averages, an upper bound. Neighbours are counted within 1.32 times the cation's usual distance to its three nearest anions, and their means are over the cations. The mean bond length averages each kind of bond's median. The formation energy is from the elements' crystals and molecules, whose runs had their own cutoff and k-meshes, with no correction. The electrons' responses are plain r²SCAN's. The spectrum is of independent electrons on a finer mesh, with the empty bands raised by HSE06's shift. Tauc's line is fitted where α is 30,000 to 200,000 per cm, and no gap is given where it ends well below the cells' lowest transitions. The index is at 633 nm, from ε∞ in a finite field, with that spectrum's dispersion.", "check_against_measurements": {"summary": "Against measurements on dense films and bulk glasses of oxides and oxynitrides, this method's mean error, and its root-mean-square error in a change, were: density 1% low and 5% (45 cases); Young's modulus 18% low and 21% (29 cases); index 1% high and 3% (34 cases); dielectric constant κ 3% low and 37% (76 cases); Tauc gap 13% low and 23% (31 cases, and 1 with no value). Over amorphous materials of all sorts, they were 1% high and 2% for 50 bond lengths, and 1% high and 13% for 53 coordination numbers. No formation energy or thermal conductivity was compared.", "properties": {"density": {"bar": "met", "least_change_taken_as_resolved": "12%"}, "Young's modulus": {"bar": "missed, with an error in a change of 21% (23% among films), against a bar of 11% and 64% for predicting no change", "least_change_taken_as_resolved": "26%"}, "refractive index": {"bar": "missed, with an error in a change of 4.1% among films, against a bar of 3.5% and 19% for predicting no change", "least_change_taken_as_resolved": "7%"}, "dielectric constant κ": {"bar": "missed, with an error in a change of 37% (45% among films), against a bar of 15% and 90% for predicting no change", "least_change_taken_as_resolved": "57%"}, "Tauc gap": {"bar": "missed, with an error in a change of 23%, against a bar of 9% and 39% for predicting no change", "least_change_taken_as_resolved": "26%"}, "mean bond length": {"bar": "missed, with an error in a change of 2.7% among films, against a bar of 2% and 22% for predicting no change", "least_change_taken_as_resolved": "4%"}, "mean coordination number": {"bar": "missed, with an error in a change of 13% (15% among films), against a bar of 10% and 69% for predicting no change", "least_change_taken_as_resolved": "17%"}}}, "caution": "Some of these results are doubtful; see the notes after them.", "atoms_in_the_cell": {"B": 9, "N": 15, "O": 47, "Si": 19, "Zr": 9}, "density_g_per_cm3": 3.057, "youngs_modulus_gpa": 82.623, "mean_coordination": 4.216, "mean_bond_length_angstrom": 1.786, "formation_energy_ev_per_atom": -2.51, "bulk_modulus_gpa": 53.957, "shear_modulus_gpa": 33.188, "failures": [], "structure_from_the_learned_potential": {"cubic_cell_side_angstrom": 10.935, "positions_angstrom": {"B": [[8.929, 8.426, 3.148], [7.134, 0.56, 6.783], [9.258, 3.563, 4.989], [6.0, 6.872, 8.467], [4.762, 6.202, 10.313], [5.934, 6.041, 4.171], [8.727, 1.718, 8.314], [5.137, 1.96, 5.906], [8.545, 4.358, 2.059]], "N": [[3.032, 9.107, 9.212], [0.007, 5.988, 2.966], [8.915, 7.492, 4.29], [9.881, 4.877, 5.231], [6.988, 7.676, 8.081], [6.061, 10.012, 9.679], [6.151, 8.889, 5.106], [1.492, 3.556, 3.834], [3.246, 3.591, 10.523], [8.821, 3.499, 1.148], [5.955, 0.8, 5.975], [3.498, 6.675, 10.869], [7.138, 10.059, 7.116], [4.978, 6.153, 8.89], [6.646, 5.954, 5.393]], "O": [[5.608, 5.802, 0.397], [7.74, 9.062, 2.818], [7.9, 1.557, 7.24], [8.428, 2.74, 9.164], [9.811, 5.349, 7.767], [3.474, 7.523, 6.844], [3.783, 1.944, 5.941], [5.879, 3.418, 9.578], [2.239, 5.55, 1.956], [3.231, 4.895, 5.472], [4.002, 3.63, 2.08], [4.061, 1.559, 8.739], [5.554, 3.267, 5.577], [10.58, 1.824, 10.837], [8.721, 9.39, 9.213], [0.735, 1.001, 3.323], [10.039, 8.628, 2.395], [0.832, 6.519, 6.35], [0.312, 10.309, 9.917], [2.279, 1.571, 1.254], [7.926, 3.434, 5.103], [1.131, 1.665, 5.83], [5.177, 9.645, 2.725], [5.922, 7.097, 3.197], [10.589, 4.458, 10.12], [0.853, 8.42, 4.555], [3.731, 9.331, 0.624], [7.084, 4.319, 7.462], [1.363, 9.0, 7.174], [1.117, 4.096, 7.027], [1.372, 1.544, 8.854], [4.683, 1.423, 0.443], [5.136, 5.044, 3.657], [9.815, 0.947, 8.456], [8.055, 5.184, 9.697], [10.094, 7.013, 9.772], [4.098, 9.956, 6.874], [2.413, 10.123, 2.657], [0.625, 3.869, 1.268], [1.386, 8.024, 0.492], [9.945, 2.49, 4.558], [3.291, 7.733, 2.67], [1.773, 5.917, 8.905], [3.704, 3.844, 7.944], [3.427, 1.469, 3.53], [8.33, 5.209, 3.01], [9.926, 8.362, 6.8]], "Si": [[6.285, 8.717, 3.451], [0.47, 8.124, 6.063], [10.897, 5.139, 6.587], [10.273, 3.315, 0.381], [5.584, 10.057, 6.201], [2.812, 8.239, 10.633], [9.602, 5.552, 9.353], [3.026, 8.881, 7.56], [7.294, 3.914, 9.003], [3.594, 2.514, 0.92], [0.607, 2.208, 4.407], [3.706, 9.236, 2.253], [2.221, 0.832, 2.706], [0.086, 0.923, 9.571], [4.318, 3.092, 9.264], [7.18, 9.336, 8.703], [9.551, 5.968, 3.932], [6.812, 4.316, 5.888], [1.041, 4.662, 2.678]], "Zr": [[3.678, 3.431, 4.194], [0.925, 7.847, 2.563], [4.392, 10.817, 10.009], [7.74, 7.871, 6.045], [10.493, 8.775, 8.931], [2.25, 2.336, 7.295], [2.988, 5.659, 7.246], [4.319, 5.912, 1.922], [1.891, 5.172, 10.657]]}}, "structure_relaxed_by_dft": {"cubic_cell_side_angstrom": 10.946, "positions_angstrom": {"B": [[8.922, 8.424, 3.138], [7.135, 0.565, 6.798], [9.266, 3.579, 5.001], [6.017, 6.871, 8.482], [4.764, 6.216, 10.322], [5.946, 6.038, 4.176], [8.743, 1.733, 8.323], [5.142, 1.966, 5.923], [8.546, 4.358, 2.072]], "N": [[3.027, 9.1, 9.219], [10.94, 5.985, 2.963], [8.903, 7.501, 4.291], [9.886, 4.894, 5.247], [7.011, 7.674, 8.09], [6.052, 10.002, 9.695], [6.159, 8.906, 5.109], [1.504, 3.56, 3.844], [3.254, 3.582, 10.527], [8.839, 3.497, 1.169], [5.953, 0.802, 5.987], [3.494, 6.668, 10.885], [7.129, 10.073, 7.132], [4.981, 6.172, 8.901], [6.648, 5.958, 5.402]], "O": [[5.617, 5.829, 0.405], [7.733, 9.067, 2.814], [7.908, 1.556, 7.255], [8.431, 2.75, 9.178], [9.832, 5.351, 7.787], [3.474, 7.529, 6.837], [3.785, 1.96, 5.943], [5.882, 3.431, 9.589], [2.242, 5.558, 1.963], [3.242, 4.897, 5.473], [4.01, 3.627, 2.075], [4.095, 1.559, 8.725], [5.561, 3.276, 5.607], [10.61, 1.84, 10.84], [8.725, 9.414, 9.204], [0.739, 1.003, 3.329], [10.037, 8.598, 2.381], [0.837, 6.536, 6.369], [0.307, 10.324, 9.92], [2.28, 1.572, 1.253], [7.935, 3.444, 5.126], [1.122, 1.656, 5.839], [5.171, 9.657, 2.727], [5.918, 7.105, 3.203], [10.589, 4.462, 10.14], [0.851, 8.421, 4.545], [3.73, 9.329, 0.613], [7.094, 4.332, 7.481], [1.377, 9.022, 7.165], [1.118, 4.1, 7.023], [1.408, 1.537, 8.871], [4.68, 1.408, 0.443], [5.162, 5.028, 3.655], [9.852, 0.986, 8.451], [8.064, 5.199, 9.716], [10.107, 7.027, 9.789], [4.104, 9.968, 6.892], [2.422, 10.141, 2.652], [0.631, 3.875, 1.272], [1.385, 8.03, 0.492], [9.96, 2.514, 4.554], [3.295, 7.741, 2.662], [1.779, 5.897, 8.92], [3.701, 3.85, 7.946], [3.431, 1.471, 3.541], [8.336, 5.209, 3.026], [9.945, 8.374, 6.803]], "Si": [[6.28, 8.729, 3.45], [0.481, 8.141, 6.062], [10.909, 5.149, 6.595], [10.281, 3.32, 0.395], [5.589, 10.071, 6.208], [2.81, 8.227, 10.639], [9.614, 5.564, 9.371], [3.032, 8.883, 7.565], [7.301, 3.93, 9.024], [3.599, 2.513, 0.917], [0.61, 2.215, 4.41], [3.703, 9.244, 2.242], [2.225, 0.834, 2.71], [0.104, 0.934, 9.578], [4.324, 3.094, 9.262], [7.177, 9.334, 8.711], [9.557, 5.978, 3.943], [6.817, 4.327, 5.907], [1.045, 4.667, 2.689]], "Zr": [[3.702, 3.441, 4.195], [0.914, 7.836, 2.552], [4.386, 10.823, 10.004], [7.75, 7.891, 6.055], [10.497, 8.789, 8.932], [2.252, 2.335, 7.287], [2.977, 5.666, 7.249], [4.329, 5.922, 1.929], [1.892, 5.15, 10.672]]}}, "notes_on_the_results": {"known_limit": "Over the 6 cells of amorphous Si₅₁B₂₅Zr₂₄ oxynitride with 24% N, 8 of the 55 B atoms have only two neighbours. The learned potential's fast quench often leaves such atoms, so boron's coordination here, and the properties that depend on it, needn't be a real glass's."}, "run_times": ["melt and quench on the learned potential PET-MAD-S 1.6 (with VASP's single points, to correct its pressure), 6 runs (96 to 99 atoms): 6,228 to 9,549 s each on 4 vCPUs (AMD EPYC).", "r²SCAN+rVV10 relaxation in VASP, 6 runs (96 to 99 atoms): 346 to 717 s each on 16 vCPUs (AMD EPYC).", "r²SCAN response to a field in VASP, 4 runs (96 to 99 atoms): 1,325 to 2,323 s each on 16 vCPUs (AMD EPYC).", "r²SCAN response to a field in VASP (again, by damped steps, as the Born charges had missed their sum rule), 2 runs (99 atoms): 1,783 to 3,508 s each on 16 vCPUs (AMD EPYC, Intel Xeon).", "r²SCAN+rVV10 force constants in VASP, 4 runs (96 to 99 atoms): 413 to 783 s each on 16 vCPUs (AMD EPYC).", "r²SCAN+rVV10 elastic constants in VASP, 6 runs (96 to 99 atoms): 579 to 1,729 s each on 16 vCPUs (AMD EPYC, Intel Xeon).", "HSE06 levels in VASP, 4 runs (96 to 99 atoms): 120 to 224 s each on 16 vCPUs (AMD EPYC, Intel Xeon).", "r²SCAN optical spectrum in VASP, 4 runs (96 to 99 atoms): 432 to 1,303 s each on 16 vCPUs (AMD EPYC)."]}